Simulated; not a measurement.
{"what": "The passage of one Ir atom through monolayer 1T-TiS₂ with two S vacancies, one in each face and as close as they can be.", "series": ["Metals through monolayer 1T-TiS₂ with two S vacancies, one in each face and as close as they can be (the metal changes)", "Ir through openings in monolayer 1T-TiS₂ (the opening changes)", "Ir through sheets with two chalcogen vacancies, one in each face and as close as they can be (the sheet changes)"], "method": "Plane-wave PAW DFT in our DFT code, with a smooth cutoff about 570 eV, Gaussian smearing of 0.05 eV, a dipole correction and a search for lower electronic states at each minimum and top. Structures, and every value that names no other method, are from r²SCAN+rVV10 on a shifted 2×2 k-mesh, at its own lattice constant. The values of HSE06+rVV10, rev-vdW-DF2, RPBE are single points at those structures, and not their own minima or saddles. HSE06's rVV10 has our DFT code's own fitted damping. RPBE has no dispersion. Each value under energies includes the change that r²SCAN+rVV10 gave on a shifted 4×4 k-mesh. The periodic cell is neutral, with one guest, and the sheet free-standing, with no substrate, metal film or field. Energies are static, with no zero-point or thermal terms, and with collinear spin and no spin–orbit coupling.", "search": "The learned potential PET-MAD-S 1.6 proposed the structures: it dropped the atom on up to ten spots of each face (or of one, where they're alike) and put it at 16 random places in the sheet, all within 3.2 Å of the defect's middle, and relaxed 7 ways through, of which 2 had their minima relaxed in DFT. The minima and tops given here were then relaxed in r²SCAN+rVV10, with every atom free and the cell fixed, the tops by a climbing elastic band. The atom was also dropped into the widest channel, and straight over the potential's best landing, in r²SCAN+rVV10 itself. The path is the lowest over all those hops, which may be joined through copies by symmetry. Hops that looked far lower than the highest weren't climbed. No path was tried on which the atom stays behind in place of one of the sheet's, so a lower route may exist. The landings and the path were chosen on the coarser k-mesh. In choosing the deepest minimum, one more within 0.15 eV of the lowest was also compared on the finer one.", "lab_check": "The barriers are unchecked, as we found no measured one for a metal's passage through a known opening. Against related measurements, mostly on supported sheets or bulk crystals, r²SCAN+rVV10 missed two of our marks. Taking a top under the free atom's energy plus 0.3 eV as passable, it gave 4 of 5 reported outcomes (3 of them inferred with DFT's help), but not the only one that was blocked, Au at bilayer silica. For K on graphene it gave a binding 46% (0.46 eV) stronger, and a height just over 7% lower, than those on graphite, against marks of 25% and 7%. It met our marks on 6 bond lengths in graphene's holes (1.2% off on average; 4 are EXAFS fits of N-doped carbon powders) and on adatoms' sites and magnetism (5 of 6 right, but not Co's site).", "known_errors": "The search can miss a lower path or minimum. A second one, with other random starts and twice the effort, moved 5 of 58 random cases' barriers by over 0.1 eV: one down by 0.4 eV (53%), and four up by 8 to 14%. Another learned potential led DFT to a barrier over 0.1 eV lower in 2 of 27 (by 4 to 5%), and to such a deeper minimum in 1 of 28 (by 7% of its binding). Cells about twice as large moved 10 barriers by 0.05 eV on average (1.5% of their mean, but 45% of the smallest), and their binding energies by up to 7%, though the cases that depend most on the k-mesh weren't among them. In 4 cases VASP, on the same structures, differed by up to 0.02 eV in the barrier (at most 8%) and up to 0.13 eV in the binding energy (29% of that one).", "definitions": "A minimum counts if the guest has pulled none of the sheet's atoms from its place and lies within 4.0 Å of the defect's axis, or else only where no other was found. A landing is the lowest such one that an atom dropped from that side relaxed into, which can lie within the sheet, or at which the proposed paths stopped at over 1.9 Å from the middle on that side, if the way from there has the same top. A barrier is the path's top over that landing, so it leaves out the energy to get away again afterwards. The binding energy is the free atom's and the empty sheet's, less that of the deepest minimum that counts, which needn't lie on the path. A height is over the sheet's middle plane, as that lies about the atom. The solid metal is fcc Ir.", "empty_sheet": {"cell": "Ti16S30", "unstrained_lattice_constant_A": 3.411, "faces_are_alike": true, "widest_straight_channel_radius_to_the_nuclei_A": 2.22, "cell_moment_muB": {"r²SCAN+rVV10": 4.0, "HSE06+rVV10": 4.0, "rev-vdW-DF2": 3.29, "RPBE": 3.78}, "work_function_of_the_upper_face_eV": 5.61, "about": "This is the lowest form that was found from starts near the plain cut. One whose atoms have hopped to other sites could be lower.", "largest_move_as_the_opening_relaxed_A": 0.51}, "free_atom_moment_muB": {"r²SCAN+rVV10": 3.0, "HSE06+rVV10": 3.0, "rev-vdW-DF2": 3.0, "RPBE": 3.0}, "outcome": "In r²SCAN+rVV10 the cell's moment is 0 μB at the upper landing and 3 at the top, so the barrier assumes that the spin changes freely on the way. In its deepest minimum the guest has opened a bond of the sheet, and pushed one S 1.5 Å from its site. That minimum still counts, as each atom keeps at least half of its bonds.", "energies": {"barrier_from_above_eV": {"r²SCAN+rVV10": 0.96, "HSE06+rVV10": 0.91, "rev-vdW-DF2": 0.9, "RPBE": 0.91}, "top_over_the_free_atom_eV": {"r²SCAN+rVV10": -5.23, "HSE06+rVV10": -4.89, "rev-vdW-DF2": -5.58, "RPBE": -4.34}, "top_over_the_deepest_minimum_eV": {"r²SCAN+rVV10": 1.12, "HSE06+rVV10": 1.24, "rev-vdW-DF2": 1.03, "RPBE": 1.17}, "top_over_the_solid_metal_eV": {"r²SCAN+rVV10": 2.35}, "deepest_minimum_over_an_adatom_on_the_perfect_sheet_eV": {"HSE06+rVV10": -1.17, "rev-vdW-DF2": -0.81, "RPBE": -0.8}, "top_over_an_adatom_on_the_perfect_sheet_eV": {"r²SCAN+rVV10": 0.14, "HSE06+rVV10": 0.08, "rev-vdW-DF2": 0.21, "RPBE": 0.36}}, "rates": {"about": "log₁₀ of the passages a second of an atom at the upper landing, by Arrhenius's law with an assumed, and not calculated, attempt frequency of 10¹³ per second. It leaves out getting away on the far side, and the atom's leaving by easier ways.", "at_100_C": {"r²SCAN+rVV10": 0.0, "HSE06+rVV10": 0.7, "rev-vdW-DF2": 0.8, "RPBE": 0.7, "spread_in_decades": 0.8}, "at_400_C": {"r²SCAN+rVV10": 5.8, "HSE06+rVV10": 6.2, "rev-vdW-DF2": 6.3, "RPBE": 6.2, "spread_in_decades": 0.4}}, "landing_from_above": {"height_A": 1.07, "nearest_neighbours_A": {"S": [2.33, 2.34], "Ti": [2.42, 2.42, 2.51]}, "guest_hirshfeld_moment_muB": 0.0, "guest_bader_charge_e": -0.81, "largest_move_of_a_sheet_atom_A": 0.51, "cell_moment_muB": {"r²SCAN+rVV10": 0.0, "HSE06+rVV10": 1.0, "rev-vdW-DF2": 0.0, "RPBE": 0.0}, "about_the_moments": "On the finer k-mesh r²SCAN+rVV10 gives the cell 0.69 μB, so these moments, and the splitting of any levels, come partly from the coarser one.", "work_function_of_the_upper_face_eV": 5.58}, "deepest_minimum": {"height_A": -0.67, "nearest_neighbours_A": {"S": [2.27, 2.38], "Ti": [2.38, 2.48, 2.65]}, "guest_hirshfeld_moment_muB": 0.02, "guest_bader_charge_e": -0.43, "sheet_bonds_opened": ["S–Ti from 2.30 to 3.77 Å", "S–Ti from 2.51 to 4.00 Å"], "sheet_bonds_made": ["S–Ti from 4.40 to 2.52 Å"], "largest_move_of_a_sheet_atom_A": 1.54, "cell_moment_muB": {"r²SCAN+rVV10": 2.99, "HSE06+rVV10": 3.0, "rev-vdW-DF2": 2.34, "RPBE": 2.67}, "work_function_of_the_upper_face_eV": 5.51}, "top_of_the_path": {"height_A": 0.86, "nearest_neighbours_A": {"Ti": [2.37, 2.43, 2.62], "S": [2.39]}, "guest_hirshfeld_moment_muB": 0.24, "guest_bader_charge_e": -0.64, "largest_move_of_a_sheet_atom_A": 0.54, "cell_moment_muB": {"r²SCAN+rVV10": 2.99, "HSE06+rVV10": 3.0, "rev-vdW-DF2": 2.1, "RPBE": 2.67}, "work_function_of_the_upper_face_eV": 5.61, "energy_of_bending_the_sheet_alone_eV": 1.46}, "path": {"about": "From above to below, in r²SCAN+rVV10, without the finer mesh. Energies count from the landing from above, and the images' include the smearing's entropy.", "steps": [{"minimum_eV": 0.0, "height_A": 1.07, "nearest_neighbours_A": {"S": [2.33, 2.34], "Ti": [2.42, 2.42, 2.51]}}, {"hop": "climbed", "top_eV": 0.6, "images_height_A": [1.07, 1.21, 1.48, 1.53, 1.42], "images_eV": [0.01, 0.1, 0.61, 0.53, 0.16], "images_cell_moment_muB": [0.0, 0.0, 3.0, 3.0, 3.0]}, {"minimum_eV": 0.15, "height_A": 1.42, "nearest_neighbours_A": {"S": [2.34, 2.43], "Ti": [2.36, 2.5, 2.77]}}, {"hop": "climbed", "top_eV": 0.96, "images_height_A": [1.42, 1.52, 1.51, 1.39, 0.86, 0.57, -0.23, -0.54, -0.67], "images_eV": [0.16, 0.55, 0.6, 0.07, 0.96, 0.48, 0.09, -0.07, -0.15], "images_cell_moment_muB": [3.0, 3.0, 3.0, 0.9, 3.0, 2.9, 3.0, 3.0, 3.0], "its_dips_relaxed": [{"minimum_eV": 0.07, "height_A": 1.41, "nearest_neighbours_A": {"Ti": [2.35, 2.41, 2.41]}}]}, {"minimum_eV": -0.15, "height_A": -0.67, "nearest_neighbours_A": {"S": [2.27, 2.38], "Ti": [2.38, 2.48, 2.65]}}, {"hop": "climbed", "top_eV": 0.96, "images_height_A": [-0.67, -0.48, -0.57, -0.86, -1.28, -1.44, -1.53, -1.52, -1.42], "images_eV": [-0.15, -0.05, 0.52, 0.96, 0.09, 0.59, 0.44, 0.4, 0.16], "images_cell_moment_muB": [3.0, 3.0, 3.0, 3.0, 0.1, 1.0, 3.0, 3.0, 3.0], "its_dips_relaxed": [{"minimum_eV": 0.07, "height_A": -1.4, "nearest_neighbours_A": {"Ti": [2.36, 2.41, 2.41]}}]}, {"minimum_eV": 0.15, "height_A": -1.42, "nearest_neighbours_A": {"S": [2.34, 2.43], "Ti": [2.36, 2.5, 2.77]}}, {"hop": "a copy of another by symmetry", "top_eV": 0.6, "images_height_A": [-1.42, -1.53, -1.48, -1.21, -1.07], "images_eV": [0.16, 0.53, 0.61, 0.1, 0.01], "images_cell_moment_muB": [3.0, 3.0, 3.0, 0.0, 0.0]}, {"minimum_eV": 0.0, "height_A": -1.07, "nearest_neighbours_A": {"S": [2.33, 2.34], "Ti": [2.42, 2.42, 2.51]}}], "crosses_this_far_from_the_axis_A": 0.6, "higher_paths_tops_eV": [1.21]}, "structures": {"about": "Cartesian positions in Å, from r²SCAN+rVV10, of the guest and of 24 of the sheet's atoms about its way.", "cell": [[13.645, 0.0, 0.0], [-6.822, 11.817, 0.0], [0.0, 0.0, 17.0]], "empty": ["Ti -1.10 1.92 0.00", "Ti -2.64 4.57 0.00", "S -0.89 3.58 1.48", "S -2.65 2.56 -1.48", "Ti 2.64 -4.57 0.00", "Ti 1.10 -1.92 0.00", "S 2.65 -2.56 1.48", "S 0.89 -3.58 -1.48", "Ti 2.85 1.65 -0.14", "S 4.23 0.52 1.38", "S 2.38 -0.47 -1.25", "Ti 0.89 4.48 -0.01", "S 2.57 3.41 1.38", "S 0.79 2.30 -1.25", "Ti 4.32 -1.47 -0.01", "S 4.38 2.52 -1.50", "S -4.38 -2.52 1.50", "Ti -4.32 1.47 0.01", "S -2.38 0.47 1.25", "S -4.23 -0.52 -1.38", "Ti -0.89 -4.48 0.01", "Ti -2.85 -1.65 0.14", "S -0.79 -2.30 1.25", "S -2.57 -3.41 -1.38"], "landing_from_above": ["Ir -0.66 -0.38 1.13", "Ti -0.96 1.73 -0.03", "Ti -2.63 4.48 -0.03", "S -0.84 3.51 1.41", "S -2.65 2.46 -1.44", "Ti 2.58 -4.52 -0.02", "Ti 1.01 -1.69 -0.02", "S 2.61 -2.48 1.42", "S 0.81 -3.53 -1.43", "Ti 2.80 1.61 -0.22", "S 4.20 0.52 1.32", "S 2.48 -0.49 -1.39", "Ti 0.85 4.47 -0.09", "S 2.55 3.38 1.31", "S 0.81 2.39 -1.39", "Ti 4.29 -1.48 -0.08", "S 4.35 2.51 -1.52", "S -4.35 -2.51 1.54", "Ti -4.24 1.48 0.09", "S -2.70 0.66 1.60", "S -4.16 -0.52 -1.29", "Ti -0.83 -4.42 0.09", "Ti -2.70 -1.55 0.24", "S -0.78 -2.67 1.60", "S -2.54 -3.35 -1.29"], "deepest_minimum": ["Ir 0.84 -0.16 -0.74", "Ti -0.79 1.93 -0.51", "Ti -2.62 4.58 -0.13", "S -0.85 3.41 1.18", "S -2.68 2.52 -1.63", "Ti 2.57 -4.43 0.15", "Ti 0.69 -1.88 0.90", "S 2.76 -2.44 1.66", "S 0.69 -3.24 -0.95", "Ti 2.62 1.52 -0.35", "S 4.11 0.55 1.26", "S 2.81 -0.39 -1.85", "Ti 0.87 4.56 -0.19", "S 2.45 3.35 1.23", "S 0.95 2.67 -1.80", "Ti 4.21 -1.42 -0.11", "S 4.36 2.56 -1.56", "S -4.45 -2.54 1.62", "Ti -4.50 1.68 -0.23", "S -1.01 -0.03 0.75", "S -3.99 -0.51 -1.08", "Ti -0.93 -4.63 0.35", "Ti -2.68 -1.86 0.39", "S -1.13 -2.83 2.00", "S -2.53 -3.47 -1.17"], "top_of_the_path": ["Ir 0.30 0.21 0.84", "Ti -0.81 1.91 -0.38", "Ti -2.59 4.52 -0.18", "S -0.83 3.52 1.23", "S -2.67 2.49 -1.64", "Ti 2.64 -4.60 -0.05", "Ti 1.02 -1.97 0.04", "S 2.64 -2.62 1.49", "S 0.81 -3.62 -1.48", "Ti 2.39 1.60 0.12", "S 4.15 0.50 1.47", "S 2.36 -0.49 -1.16", "Ti 0.87 4.60 -0.15", "S 2.45 3.52 1.45", "S 0.99 2.64 -1.63", "Ti 4.25 -1.50 0.03", "S 4.23 2.45 -1.31", "S -4.35 -2.48 1.58", "Ti -4.34 1.56 -0.12", "S -2.03 0.46 1.30", "S -4.13 -0.56 -1.26", "Ti -0.90 -4.53 0.08", "Ti -2.70 -1.62 0.32", "S -0.77 -2.54 1.50", "S -2.51 -3.37 -1.28"]}, "run_times": ["relaxation with r²SCAN+rVV10 in our DFT code (3 atoms): 6 s on 8 vCPUs (AMD EPYC).", "starting structures, relaxed by the learned potential PET-MAD-S 1.6 (46 atoms): 52 s on 4 vCPUs (AMD EPYC).", "r²SCAN+rVV10 relaxations in our DFT code, with searches for lower electronic states, 33 runs (46 to 47 atoms): 158 to 1,660 s each on 16 vCPUs (AMD EPYC, Intel Xeon).", "a search for resting places and paths, by the learned potential PET-MAD-S 1.6 (47 atoms): 453 s on 8 vCPUs (AMD EPYC).", "r²SCAN+rVV10 climbing elastic band in our DFT code, with a search for lower electronic states at its top, 8 runs (47 atoms): 1,352 to 6,223 s each on 16 vCPUs (AMD EPYC, Intel Xeon).", "single points in our DFT code, with searches for lower electronic states, by r²SCAN+rVV10, rev-vdW-DF2, RPBE, 6 runs (1 to 47 atoms): 139 to 1,719 s each on 16 vCPUs (AMD EPYC, Intel Xeon 6975P-C).", "HSE06+rVV10 single point in our DFT code, started from r²SCAN+rVV10's, with searches for lower electronic states, 5 runs (1 to 47 atoms): 32 to 180 s each on one H200.", "single points in our DFT code, with searches for lower electronic states, by r²SCAN+rVV10 (46 atoms): 377 s on 16 vCPUs (AMD EPYC).", "r²SCAN+rVV10 relaxation of the solid metal in our DFT code (1 atoms): 9 s on 8 vCPUs (AMD EPYC)."]}